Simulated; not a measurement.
{"formula": "BaF3", "space_group": "Pmmn", "property": "band gap", "method": {"name": "HSE06, without phonons or spin–orbit coupling", "program": "dft", "known_error": "We have no test on such magnets, and in our tests on 44 magnetic insulators of 3d metals HSE06 missed the measured gap by 0.7 eV on average."}, "notes": ["Whether the gap is direct is judged in the zone of the magnetic cell, which is twice as large as the crystal's primitive cell and folds its bands.", "The remaining notes are on the crystal's structure and ground state.", "r²SCAN can choose the wrong magnetic order, or give one to a crystal that really has none."], "caution": "The crystal's structure or ground state is in some doubt; see the notes after the results.", "structure": {"origin_choice": 2, "cell": {"a": 4.476, "b": 4.6, "c": 6.48}, "sites": [["Ba", "2a", 0.25, 0.25, 0.219], ["F", "2b", 0.25, 0.75, 0.0276], ["F", "4e", 0.25, 0.0398, 0.6299]], "relaxed_in": "r²SCAN", "starting_structure": "a calculated one from the Alexandria database"}, "values": {"band_gap_eV": 3.76, "gap_type": "indirect", "least_direct_gap_eV": 3.86, "sizes_of_the_largest_moments_within_atomic_spheres_μB": {"F": 0.47}}, "ground_state": {"method": "r²SCAN", "program": "dft", "energy_above_hull_meV_per_atom": 13, "band_gap_eV": 1.88, "magnetic_order": "antiferromagnetic"}, "notes_on_the_results": {"notes": ["The remaining notes are on the crystal's structure and ground state.", "Learned potentials relaxed some other structures of this formula and put them higher, and DFT didn't calculate them, so one may still be lower."]}, "run_times": {"this_property": ["HSE06 single point with band energies (16 atoms, 36 k-points, bands at 9 k-points, spin-polarised): 42 s on 16 vCPUs (AMD EPYC)."]}}